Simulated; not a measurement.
{"formula": "NiAlCr4S8", "space_group": "F-43m", "property": "surface energy and band edges", "of": {"face": "(1 1 0)", "termination": "S (out of CrS2), with CrS (out of CrS2) at 0.22 Å, NiAlCr2S4 at 1.89 Å and CrS2 at 3.55 Å beneath it as cut"}, "method": {"name": "r²SCAN on a slab, with HSE06 for the band edges that are marked so", "program": "dft", "known_error": "Magnets with a gap are untested, and on ten faces of other crystals ionisation energies were on average 0.8 eV too low in r²SCAN and 0.4 eV off in HSE06, and up to 1.7 and 1.1 too low."}, "notes": ["The slab was started in the crystal's magnetic order, and no other was tried at the face.", "The band edges are the crystal's own, and leave out the face's states in the gap.", "The moments are sizes, for each element's outermost atoms, however deep those lie. Each is within a sphere whose radius is about 0.4 of its atom's shortest bond, so a change in that bond at the face changes the value by that alone.", "The cut isn't flat, but goes round some atoms.", "The cut breaks 11.7 Cr–S (2.46 Å) and 2.9 Ni–S (2.23 Å) bonds per nm², for the two new faces together.", "The slab's atoms weren't shaken in DFT, so any distortion that orders the orbitals at the face may have been missed. In our tests with a U on six faces whose ions have a choice of orbitals, shaking lowered two surface energies, by 12 and 23%.", "The slab is bare and stoichiometric. A learned potential (PET-OMat) chose its cut and starting positions, from which r²SCAN relaxed it, with its middle held. A reconstruction may have been missed.", "The remaining notes are on the crystal's structure and ground state.", "r²SCAN's large moments can open a gap in a chalcogenide or pnictide of Fe, Co or Ni that is really a metal, as FeSe is, though a real gap may also be over twice as wide.", "r²SCAN can choose the wrong magnetic order, or give one to a crystal that really has none."], "caution": "The crystal's structure or ground state is in some doubt; see the notes after the results.", "values": {"surface_energy_J_per_m2": 0.93, "ionisation_energy_eV": 5.72, "electron_affinity_eV": 4.95, "ionisation_energy_hse06_eV": 6.09, "electron_affinity_hse06_eV": 4.34, "gap_at_face_eV": 0.54, "empty_surface_states_below_conduction_bottom_eV": 0.23, "tensile_surface_stress_averaged_over_directions_N_per_m": -0.1, "outer_atoms_move_out_from_slab_middle_A": {"S": -0.01}, "moment_within_spheres_of_topmost_atoms_μB": {"Cr": 2.67, "Ni": 0.8}, "their_moment_within_spheres_in_the_crystal_μB": {"Cr": 2.7, "Ni": 0.88}}, "structure": {"cell": {"a": 9.886}, "sites": [["Ni", "4a", 0, 0, 0], ["Al", "4c", 0.25, 0.25, 0.25], ["Cr", "16e", 0.6303, 0.6303, 0.6303], ["S", "16e", 0.3828, 0.3828, 0.3828], ["S", "16e", 0.8699, 0.8699, 0.8699]], "relaxed_in": "r²SCAN", "starting_structure": "a guess, made by putting other elements into another crystal's structure, and relaxing or resizing it with learned potentials", "slab": {"atoms": 84, "thickness_A": 21.2, "surface_cell": {"a": 7.06, "b": 9.7, "gamma": 90.0}}}, "ground_state": {"method": "r²SCAN", "program": "dft", "energy_above_hull_meV_per_atom": 0, "magnetic_order": "antiferromagnetic"}, "notes_on_the_results": {"notes": ["The remaining notes are on the crystal's structure and ground state.", "In its magnetic order, a distortion strains the crystal by up to 1.9% and shifts atoms by up to 0.08 Å, which is averaged out in the structure that is given."]}, "run_times": {"this_property": ["The learned potential PET-OMat, first guess at the structure, which DFT may not use (28 atoms): 7 s on 4 vCPUs (Intel Xeon).", "The learned potential PET-OMat, screening and relaxations of candidate slabs, 8 runs: from 8 s (at most 96 atoms) to 6.8 min (at most 200 atoms, 3 faces) on 16 vCPUs, summing to 21 min.", "r²SCAN single point, 30 runs (spin-polarised): from 15 s (28 atoms, 4×4×4 k-mesh) to 13 min (112 atoms, 24 k-points, cell with vacuum) on 16 vCPUs, summing to 2.1 h.", "r²SCAN single point, 2 runs (168 atoms, spin-polarised, cell with vacuum): 10 min (20 k-points) and 18 min (24 k-points) on 32 vCPUs (Intel Xeon).", "r²SCAN relaxation in a fixed cell, 10 runs (spin-polarised, cell with vacuum): from 51 s (56 atoms, 8 k-points, 6 steps) to 19 min (84 atoms, 24 k-points, 6 steps) on 16 vCPUs, summing to 89 min.", "r²SCAN relaxation in a fixed cell, 3 runs (spin-polarised, cell with vacuum, 5 steps): from 8.4 min (112 atoms, 12 k-points) to 14 min (168 atoms, 12 k-points) on 32 vCPUs (Intel Xeon), summing to 35 min.", "r²SCAN single point with band energies, 4 runs (spin-polarised): from 11 s (28 atoms, 48 k-points, bands at 1 k-point) to 17 min (168 atoms, 6 k-points, bands at 14 k-points, cell with vacuum) on 16 vCPUs, summing to 32 min.", "r²SCAN single point with band energies (28 atoms, 3×3×3 k-mesh, bands at 1 k-point, spin-polarised): 39 s on 4 vCPUs (Intel Xeon).", "r²SCAN single point with band energies (168 atoms, 24 k-points, bands at 14 k-points, spin-polarised, cell with vacuum): 25 min on 32 vCPUs (Intel Xeon).", "HSE06 single point with band energies (28 atoms, 3×3×3 k-mesh, bands at 6 k-points, spin-polarised): 57 s on 16 vCPUs (AMD EPYC).", "HSE06 single point, 3 runs (56 atoms, 6 k-points, spin-polarised, cell with vacuum): 8.5 to 16 min each on 16 vCPUs (Intel Xeon), summing to 34 min.", "HSE06 single point, 2 runs (112 atoms, spin-polarised, cell with vacuum): 24 min (4 k-points) and 32 min (6 k-points) on 32 vCPUs (Intel Xeon).", "Together these used 157 vCPU-hours.", "These runs were for 7 cuts of its faces together."]}}